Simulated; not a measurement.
{"step": "C–H + H on an anion → bare C + H₂, in a cell of charge +1", "site": "a dangling bond on C, backed by three Si (a C adatom over a second-layer C)", "place": "0.5 Å into the amorphous SiO₂ from interface 1, the Si face, (0001), of 4H-SiC under nitrided SiO₂", "stack": "nitrided SiO₂ on the polar faces of 4H-SiC", "series": ["H that takes the H off one passivated site (at H182, a dangling bond on C, backed by three Si (a C adatom over a second-layer C)) in a stack of nitrided SiO₂ on the polar faces of 4H-SiC, by that H", "the step X–H + H on an anion → bare X + H₂, in a cell of charge +1 (X is the site's own atom), at the dangling bonds in a stack of nitrided SiO₂ on the polar faces of 4H-SiC"], "model": "The clean cell has 283 atoms and is 11.1 × 11.1 Å in the plane. It repeats 15 Å of 4H-SiC and 12 Å of amorphous SiO₂, with no vacuum. In the plane the 4H-SiC has r²SCAN's lattice constant (a = 3.078 Å). The film is one small, fully bonded network of about 2.3 g/cm³, which stands in for the glass. It has five N atoms near interface 1, but its band edges and permittivity are taken as the pure oxide's. Interface 1 has six Si–O and five Si–N bonds to the film, with one C adatom on three Si. Interface 2 has three C–Si and three C–O bonds to the film, with eight threefold N atoms in place of C. The cell is one of 48 networks that were annealed by switching bonds under a model of springs, with three H atoms on chosen sorts of site. The learned potential PET-MAD relaxed the lowest, and r²SCAN chose among eight for a low energy, a clean gap, a small field in the channel and a usual density. The cell was aged until 47 anneals and pushes with PET-MAD proposed nothing that r²SCAN put 0.01 eV lower. r²SCAN then relaxed its atoms and its period. A real interface has many local structures, and this is only one.", "method": "Plane-wave PAW DFT in our DFT code, with waves that fade out about a cutoff of 510 eV and end at 561, the one k-point (¼, ¼, ¼) and 0.01 eV of Gaussian smearing. A model of springs sketched routes for this step, with its possible partners and the sides from which they meet. PET-MAD and another learned potential followed those, and proposed 8 routes. The meta-GGA r²SCAN took a single point at each one's top, and relaxed the ends of each, with all atoms free in a fixed lattice. It ran a climbing-image nudged elastic band of five inner images on 1 of them. The screened hybrid HSE06 then relaxed that route's ends and band again. The values in the double range-separated hybrid HISS are single points on HSE06's structures. A charge's periodic images are removed by this study's own solution of Komsa and Pasquarello's model for layered dielectrics. A band edge is the bulk's in the same functional, lined up by the potential in its layer. Every functional's start, top and end were solved with a search for lower electronic states. This is one step at one site of one model, and another mechanism can be lower. The energies have no vibrations, tunnelling or temperature.", "known_errors": "Against 10 measured activation energies of H₂'s reaction with dangling bonds and of the H's loss, with zero-point terms, HSE06 was 0.35 eV off on average (16% of their size). That missed our marks, but beat predicting no change between like cases. The others' mean misses were: HISS 0.36 eV (17%), r²SCAN 0.39 eV (18%). At the Si and Ge of a channel, its barriers counted from H₂ in the gas were on average 0.33 eV too low (21%), and its energies to free an H atom 0.48 eV too high (18%). Some of the measured barriers count from H₂ dissolved in the oxide, which could move that first error by 0.1 eV (6%) either way. Those are all in Si, SiGe, SiC or SiO₂, and no other material's, passivant's or step's energy was checked. In 162 cases drawn at random, a wider search from another seed found a top over 0.1 eV lower in r²SCAN for 11, by up to 1.05 eV (65% of its barrier). In 124 cases, VASP's r²SCAN barrier on the same structures differed by 0.01 eV on average (0.9%). A site alone was relaxed once from the clean stack's structure, with no search for lower forms. ", "notes": ["In HSE06 and r²SCAN the step between the relaxed ends differs from its name, as C152–C181 also forms.", "In HSE06 and r²SCAN the program warned that an end may lie above its minimum, which would make the barrier from it too low.", "In HSE06 the path from the end has to climb at least 1.99 eV out of a well past the top, which is more than its barrier. So no rate is given that way.", "In HSE06 the path passes a well of at least 1.99 eV, so it is more than one step, and only one of its tops was climbed.", "In HSE06 the path dips at least 1.72 eV under its start on that side of the top, so the barrier from that dip is higher.", "In r²SCAN the path from the end has to climb at least 1.79 eV out of a well past the top, which is more than its barrier. So no rate is given that way.", "In r²SCAN the path passes a well of at least 1.79 eV, so it is more than one step, and only one of its tops was climbed.", "In r²SCAN the path dips at least 1.79 eV under its start on that side of the top, so the barrier from that dip is higher.", "In r²SCAN another route's start, with the reactants placed otherwise, lies 0.09 eV under this one's, so the barrier from there is that much higher."], "conventions": "The reaction energy is the end's less the start's. Each is this route's own local minimum, with the reactants or the products side by side, and their lowest form can lie well under it. Atoms keep their numbers in the clean stack, but for added ones and the site's own H, which follow those, and z runs across the layers. Each near atom is given in one periodic image, so a bond may cross the cell's edge. An IAO charge is an atom's charge in our DFT code's intrinsic atomic orbitals. This thin cell's gap is wider than the bulk's, so it can hold a carrier on atoms that it would leave in a thick layer.", "bonds_in_HSE06": {"broken": ["C181–H284", "O282–H285"], "formed": ["C152–C181", "H284–H285"]}, "barrier_eV": {"HSE06": 1.22, "HISS": 1.3, "r²SCAN": 1.06}, "reverse_barrier_eV": {"HSE06": 0.94, "HISS": 1.05, "r²SCAN": 0.98}, "reaction_energy_eV": {"HSE06": 0.27, "HISS": 0.25, "r²SCAN": 0.08}, "eV over the neutral dangling bond alone, H₂ in the gas and a hole at the valence edge of 4H-SiC": {"start": {"HSE06": -2.81, "HISS": -3.17, "r²SCAN": -2.18}, "top": {"HSE06": -1.59, "HISS": -1.87, "r²SCAN": -1.12}, "end": {"HSE06": -2.54, "HISS": -2.92, "r²SCAN": -2.1}}, "agreement_of_the_functionals": {"spread_of_the_barrier": "0.24 eV, or 20% of HSE06's barrier", "all_give_the_reaction_energy_one_sign": true}, "paths": {"HSE06": {"distance_along_it_angstrom": [0.0, 1.08, 2.94, 4.5, 6.39, 8.15, 9.16], "uncorrected_energy_eV": [0.0, 0.27, -1.72, 1.27, 0.41, 0.4, 0.39], "lengths_angstrom": {"C152–C181": [2.32, 2.35, 2.46, 2.06, 1.67, 1.67, 1.67], "C181–H284": [1.1, 1.1, 1.08, 1.54, 3.12, 3.53, 3.93], "O282–H285": [0.98, 1.12, 2.37, 2.22, 2.41, 3.21, 2.54], "H284–H285": [1.93, 1.79, 1.76, 0.81, 0.74, 0.74, 0.74]}}, "r²SCAN": {"distance_along_it_angstrom": [0.0, 1.84, 2.67, 4.14, 5.57, 7.43, 8.29], "uncorrected_energy_eV": [0.0, -1.35, -1.79, 1.11, 0.25, 0.21, 0.19], "lengths_angstrom": {"C152–C181": [2.33, 2.43, 2.47, 2.09, 1.68, 1.69, 1.69], "C181–H284": [1.1, 1.09, 1.09, 1.52, 2.91, 3.69, 4.24], "O282–H285": [0.98, 2.13, 2.35, 2.22, 2.55, 2.53, 2.63], "H284–H285": [1.94, 1.72, 1.76, 0.81, 0.74, 0.74, 0.74]}}}, "hydrogen's_vibrations_in_r²SCAN": {"moving_atoms_with_all_others_held": ["H284", "H285"], "harmonic_modes_per_cm": {"start": [392, 869, 960, 1087, 2878, 3352], "top": ["507i", 327, 495, 557, 731, 3447], "end": [72, 129, 178, 221, 287, 4424]}, "zero_point_energy_to_add_eV": {"barrier": {"H": -0.247, "D": -0.175}, "reverse_barrier": {"H": 0.015, "D": 0.011}, "reaction_energy": {"H": -0.262, "D": -0.185}}}, "electrons_in_HSE06": {"gap of 4H-SiC, eV": 3.13, "start": {"iao_charges": {"H284": 0.17, "H285": 0.43, "C181": -0.84, "O282": -0.74}}, "top": {"iao_charges": {"H284": 0.18, "H285": 0.18, "C181": -0.7, "O282": -0.91}}, "end": {"iao_charges": {"H284": 0.0, "H285": -0.01, "C181": -0.65, "O282": -0.9}}}, "ends_in_HSE06": {"start": [{"atom": "H284", "bonds_angstrom": {"C181": 1.097}}, {"atom": "H285", "bonds_angstrom": {"O282": 0.978}}, {"atom": "C181", "bonds_angstrom": {"H284": 1.097, "Si166": 1.998, "Si168": 2.038, "Si178": 2.053}, "bond_angles_degrees": [81.8, 82.0, 82.8, 126.8, 128.7, 136.1]}, {"atom": "O282", "bonds_angstrom": {"H285": 0.978, "Si211": 1.771, "Si210": 1.79}, "bond_angles_degrees": [117.1, 119.5, 119.9]}], "end": [{"atom": "H284", "bonds_angstrom": {"H285": 0.743}}, {"atom": "H285", "bonds_angstrom": {"H284": 0.743}}, {"atom": "C181", "bonds_angstrom": {"C152": 1.67, "Si178": 1.892, "Si166": 1.894, "Si168": 1.915}, "bond_angles_degrees": [62.4, 63.5, 63.8, 100.8, 101.5, 101.5]}, {"atom": "O282", "bonds_angstrom": {"Si211": 1.65, "Si210": 1.652}, "bond_angles_degrees": [117.1]}]}, "near_atoms_in_HSE06_angstrom": {"start": {"H285": [-0.92, 1.07, -0.05], "H284": [0.5, -0.23, -0.18], "C181": [0.45, -0.15, -1.28], "O282": [-1.0, 1.98, 0.3], "Si178": [-0.65, 0.93, -2.63], "Si211": [0.47, 2.86, 0.76], "Si166": [0.09, -1.62, -2.58], "O234": [0.93, 2.21, 2.17], "Si168": [1.95, 0.29, -2.59], "O268": [-2.96, -1.25, -0.9], "C152": [0.48, -0.13, -3.6], "O264": [2.24, -1.46, 2.47], "O256": [-0.02, -2.76, 2.39], "N189": [1.38, 3.34, -0.6], "Si210": [-2.46, 2.95, -0.05], "C160": [-2.46, 0.59, -3.12], "O232": [-3.36, 1.97, -0.93], "C153": [-0.39, 2.8, -3.03], "O278": [-0.31, 4.18, 1.25], "C151": [1.33, -3.03, -2.96], "C155": [2.56, 2.05, -3.03], "O266": [-3.44, -2.57, 1.3], "O226": [-3.16, 3.34, 1.3], "O246": [-1.21, 2.72, 3.65], "N186": [-1.84, 4.32, -0.8], "O240": [-2.44, 0.41, 4.37], "Si205": [-0.87, 5.33, 0.23]}, "top, those over 0.1 Å from the start": {"H285": [0.0, 0.0, 0.0], "H284": [0.69, -0.42, 0.04], "C181": [0.44, -0.17, -1.46], "Si211": [0.35, 2.83, 0.73], "Si210": [-2.36, 2.86, -0.03]}, "end, those over 0.1 Å from the start": {"H285": [-1.37, -0.2, 1.37], "H284": [-1.02, -0.68, 1.83], "C181": [0.46, -0.12, -1.77], "O282": [-0.97, 1.99, 0.15], "Si178": [-0.76, 1.06, -2.62], "Si211": [0.36, 2.79, 0.71], "Si166": [0.05, -1.76, -2.62], "Si168": [2.1, 0.34, -2.64], "C152": [0.47, -0.12, -3.44], "O256": [0.06, -2.83, 2.36], "Si210": [-2.35, 2.87, -0.04]}}, "other_routes_in_r²SCAN": ["Its start relaxed to quite another structure."], "run_times": ["r²SCAN relaxation in our DFT code (283 atoms): 42 s on 16 vCPUs (AMD EPYC).", "r²SCAN single point with a search for lower states in our DFT code, 5 runs (282 to 284 atoms): 96 to 209 s each on 16 vCPUs (AMD EPYC, Intel Xeon, Intel Xeon 6975P-C).", "sketches of the reaction's routes from a model of springs: 5 s on 2 vCPUs (AMD EPYC).", "searches for saddles and their ends with a learned potential, and not DFT (284 atoms): 30 s on one shared H100.", "r²SCAN single point in our DFT code, 8 runs (284 atoms): 48 to 223 s each on 16 vCPUs (AMD EPYC 9755, Intel Xeon).", "r²SCAN relaxation of a reaction's end in our DFT code, 19 runs (282 to 284 atoms): 72 to 331 s each on 16 vCPUs (AMD EPYC, AMD EPYC 9755, Intel Xeon).", "search of the reaction's routes with the learned potential PET-MAD (284 atoms): 1,247 s on 16 vCPUs (AMD EPYC).", "r²SCAN elastic band in our DFT code (284 atoms): 1,974 s on 16 vCPUs (Intel Xeon).", "HSE06 relaxation in our DFT code (283 atoms): 272 s on 16 vCPUs (AMD EPYC).", "HSE06 single point with a search for lower states in our DFT code, 4 runs (283 to 284 atoms): 30 to 34 s each on one H100.", "HSE06 relaxation of a reaction's end in our DFT code, 3 runs (282 to 284 atoms): 307 to 1,178 s each on 16 vCPUs (AMD EPYC, Intel Xeon).", "HSE06 elastic band in our DFT code (284 atoms): 2,770 s on 32 vCPUs (AMD EPYC).", "HSE06 single point with a search for lower states in our DFT code (282 atoms): 440 s on 32 vCPUs (AMD EPYC).", "HISS single point with a search for lower states in our DFT code, 3 runs (284 atoms): 46 to 47 s each on one H100.", "HISS single point with a search for lower states in our DFT code (283 atoms): 56 s on one H200.", "HISS single point with a search for lower states in our DFT code (282 atoms): 865 s on 32 vCPUs (Intel Xeon).", "r²SCAN displacements of hydrogen in our DFT code, 3 runs (284 atoms): 285 to 470 s each on 16 vCPUs (AMD EPYC, Intel Xeon)."]}